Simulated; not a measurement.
{"formula": "SnTaF7", "space_group": "P2_1/m", "property": "band gap under pressure", "method": {"name": "r²SCAN, from cells of slightly less and more volume with the shape and atoms relaxed, at 0 K", "program": "dft", "known_error": "In our tests of r²SCAN on nine mostly stiff crystals without moments, the gap's dE/d ln V was on average 1.0 eV from the measured one and its dE/dP 7 meV per GPa, though a soft crystal's error per GPa can be many times that."}, "notes": ["The slopes leave out spin–orbit coupling, which can change them.", "The remaining notes are on the crystal's structure and ground state.", "The gap of a halide in r²SCAN is typically 25 to 35% too narrow, by our tests.", "With spin–orbit coupling a gap in r²SCAN is usually too narrow, so it needn't be nearer the real one than the gap without."], "caution": "Some of these results are doubtful; see the notes after them.", "structure": {"cell": {"a": 5.009, "b": 7.32, "c": 6.743, "beta": 92.66}, "sites": [["Sn", "2e", -0.0715, 0.25, 0.323], ["Ta", "2e", 0.4555, 0.25, 0.7972], ["F", "2e", 0.1607, 0.25, 0.9637], ["F", "2e", 0.5815, 0.25, 0.5115], ["F", "2e", 0.6205, 0.25, 0.0806], ["F", "4f", 0.2096, 0.0693, 0.6578], ["F", "4f", 0.3179, 0.545, 0.1981]], "relaxed_in": "r²SCAN", "starting_structure": "a calculated one from the Open Quantum Materials Database"}, "values": {"gap_slope_with_pressure_meV_per_GPa": null, "gap_slope_with_log_volume_eV": null, "least_direct_gap_slope_with_log_volume_eV": null, "hydrostatic_bulk_modulus_GPa": null}, "ground_state": {"method": "r²SCAN", "program": "dft", "energy_above_hull_meV_per_atom": 0, "band_gap_eV": 4.62, "band_gap_with_spin_orbit_eV": 4.49, "magnetic_order": "none"}, "notes_on_the_results": {"notes": ["With 2% less and more volume (steps of 0.02 in ln V), and the shape and atoms relaxed, the pressure changes by +0.59 and −0.47 GPa, which is a bulk modulus of 26.5 GPa. Each 1% of volume changes a by 0.66%, b by 0.17% and c by 0.15%, and the angles too. Since layers, chains and molecules are too easily squeezed without dispersion forces, that modulus can't be trusted, and nor can a slope per GPa, so neither counts as a result.", "The r²SCAN gap changes by −66 meV when squeezed and by +43 meV when stretched. Those make no single slope. The squeezed side alone gives a dE/d ln V of 3.30 eV and the stretched side 2.17, and neither counts as a result.", "The least direct gap changes by −42 meV when squeezed and by +33 meV when stretched. Those make no single slope. The squeezed side alone gives a dE/d ln V of 2.11 eV and the stretched side 1.66, and neither counts as a result.", "Its elastic constants didn't settle whether the structure is mechanically stable, and these results are for it with its symmetry kept.", "The remaining notes are on the crystal's structure and ground state.", "The crystal's relaxation moved far from the starting structure."]}, "run_times": {"this_property": ["r²SCAN relaxation in a fixed cell, 9 runs (18 atoms, 168 k-points): from 12 s (1 step) to 34 s (7 steps) on 16 vCPUs (AMD EPYC), summing to 3.6 min.", "r²SCAN single point with band energies, 3 runs (18 atoms): from 8 s (40 k-points, bands at 54 k-points) to 10 s (45 k-points, bands at 63 k-points) on 16 vCPUs (AMD EPYC), summing to 28 s.", "Together these used 65 vCPU-minutes."]}}